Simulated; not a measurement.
{"formula": "Bi6GeSe10", "space_group": "R-3m", "property": "orbital make-up of the electronic states", "method": {"name": "r²SCAN+rVV10, with Löwdin's projections of the states", "program": "our DFT code", "known_error": "In our tests on 61 crystals, our DFT code and VASP agreed within 0.05 eV on a centre and 1 point on a share nine times in ten, but another choice of orbitals often changes a share by 10 to 60% of itself, and typically moves a centre by 0.1 eV, or by 0.3 for an early metal's d and 0.7 for a metal's p."}, "notes": ["Our DFT code projects the states on free atoms' orbitals, made orthogonal by Löwdin's method, and our own script averages over energy, so counts and shares are approximate.", "A shell's centre is the mean energy of the middle 80% of its filled states, over all its element's atoms, and its marks are the means around their 10% and 90% points. Its count includes its share of the bonds, so a formally empty shell has one too.", "Energies are from the valence-band top, and states are counted down to −17 eV. A shell may have gaps between its marks, so its centre is a mean and needn't be a level. Weight in a distant band can pull a mark far out, and the centre too.", "The shares of the highest filled and the lowest empty state are means over any states that are degenerate with them. Those within 0.3 eV can differ, since a flatter band nearby can outweigh that state.", "The rest of the states lies in shells that aren't named, such as most elements' outer s, or in no orbital, as between the atoms.", "These states are calculated without spin–orbit coupling, which would split Bi 6p and Se 4p, and could mix or swap the make-up of the band edges.", "The remaining notes are on the crystal's structure and ground state.", "The ground state's band edges weren't searched for again with spin–orbit coupling, so its gap with that may be too wide. The ground state's two gaps alone don't show whether spin–orbit coupling has inverted the bands.", "Without spin–orbit coupling, the gap in r²SCAN+rVV10 of a compound of Pb, Bi or Po can be far wider than the real one, as it is in PbTe and Bi₂Te₃.", "With spin–orbit coupling a gap in r²SCAN+rVV10 is usually too narrow, unless the bands are inverted, so it needn't be nearer the real one than the gap without."], "values": {"filled_shells": {"Ge 4s": {"electrons_per_atom": 1.9, "centre_eV": -6.76, "lower_mark_eV": -10.1, "upper_mark_eV": -0.6}, "Ge 4p": {"electrons_per_atom": 1.9, "centre_eV": null, "lower_mark_eV": null, "upper_mark_eV": -1.7}, "Bi 6s": {"electrons_per_atom": 2.0, "centre_eV": -10.52, "lower_mark_eV": -13.8, "upper_mark_eV": -4.0}, "Bi 6p": {"electrons_per_atom": 2.3, "centre_eV": null, "lower_mark_eV": null, "upper_mark_eV": -2.0}, "Se 4p": {"electrons_per_atom": 4.5, "centre_eV": -2.52, "lower_mark_eV": -5.4, "upper_mark_eV": -0.8}}, "shares_within_0.3_eV_of_the_valence_band_top_percent": {"Se 4p": 77, "Bi 6s": 9, "Ge 4s": 7, "Bi 6p": 3, "the rest": 3}, "shares_within_0.3_eV_of_the_conduction_band_bottom_percent": {"Bi 6p": 53, "Ge 4p": 15, "Se 4p": 12, "Bi 6s": 1, "the rest": 20}, "shares_of_the_highest_filled_state_percent": {"Se 4p": 83, "Bi 6s": 13, "Ge 4s": 1, "the rest": 3}, "shares_of_the_lowest_empty_state_percent": {"Bi 6p": 57, "Ge 4p": 17, "Se 4p": 2, "Bi 6s": 1, "the rest": 24}}, "structure": {"cell": {"a": 4.123, "c": 97.744}, "sites": [["Ge", "3a", 0, 0, 0], ["Bi", "6c", 0, 0, 0.2367], ["Bi", "6c", 0, 0, 0.2974], ["Bi", "6c", 0, 0, 0.4697], ["Se", "6c", 0, 0, 0.0519], ["Se", "6c", 0, 0, 0.1165], ["Se", "6c", 0, 0, 0.181], ["Se", "6c", 0, 0, 0.3492], ["Se", "6c", 0, 0, 0.4139]], "relaxed_in": "r²SCAN+rVV10", "starting_structure": "a guess, made by putting other elements into a known structure and scaling its cell"}, "ground_state": {"method": "r²SCAN+rVV10", "program": "our DFT code", "energy_above_hull_meV_per_atom": 12, "magnetic_order": "none"}, "notes_on_the_results": {"notes": ["Part of Ge 4p lies far down, among the s bands, which pull its lower mark down to −12.3 eV, and can pull its centre too, which comes out at −4.13 eV, so neither is given as a value.", "Part of Bi 6p lies far down, among the s bands, which pull its lower mark down to −11.0 eV, and can pull its centre too, which comes out at −4.06 eV, so neither is given as a value."]}, "run_times": {"this_property": ["Our DFT code, r²SCAN+rVV10 single point with density of states (17 atoms, 8×8×8 k-mesh, 16×16×16 k-mesh for the density of states): 2.7 min on 16 vCPUs (AMD EPYC)."]}}